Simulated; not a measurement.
{"formula": "Cu2Ge3Te4", "space_group": "C2/m", "property": "band gap", "method": {"name": "HSE06, without phonons or spin–orbit coupling, but for the values that name the coupling", "program": "dft", "known_error": "In our tests on 80 compounds of Cu or Ag, HSE06 missed the measured gap by 0.35 eV on average, and was usually too narrow."}, "notes": ["HSE06's band edges were sought on its k-mesh, at points where the ground state's bands lie at or near their edges, and where its own levels pointed to a narrower gap. So a place that symmetry doesn't fix is usually taken from those bands, and is only rough.", "The change that spin–orbit coupling makes to the gap is from HSE06 made self-consistent with it.", "Coordinates of k are in the reciprocal axes of the conventional cell."], "values": {"band_gap_eV": 0.67, "gap_type": "indirect", "valence_top_at": "near k = (0.03, 0.16, −0.02)", "conduction_bottom_at": "zone-boundary point k = (0.5, 0.5, 0)", "least_direct_gap_eV": 0.9, "least_direct_gap_at": "near k = (1, 0.48, −0.5)", "band_gap_with_spin_orbit_eV": 0.65, "least_direct_gap_with_spin_orbit_eV": 0.89}, "structure": {"cell": {"a": 13.747, "b": 4.232, "c": 9.433, "beta": 127.75}, "sites": [["Cu", "4i", 0.3038, 0, 0.5918], ["Ge", "2a", 0, 0, 0], ["Ge", "4i", 0.3741, 0, 0.2357], ["Te", "4i", 0.0662, 0, 0.36], ["Te", "4i", 0.3167, 0, 0.8966]], "relaxed_in": "r²SCAN+rVV10", "starting_structure": "a calculated one from the Alexandria database"}, "ground_state": {"method": "r²SCAN+rVV10", "program": "dft", "energy_above_hull_meV_per_atom": 125, "band_gap_eV": 0.25, "band_gap_with_spin_orbit_eV": 0.24, "magnetic_order": "none"}, "run_times": {"this_property": ["HSE06 single point with band energies, 4 runs (9 atoms): from 13 s (24 k-points, bands at 2 k-points) to 33 s (81 k-points, bands at 14 k-points) on 16 vCPUs (AMD EPYC), summing to 96 s.", "HSE06 single point (9 atoms, 81 k-points): 20 s on 16 vCPUs (AMD EPYC).", "HSE06+SOC single point with band energies (9 atoms, 24 k-points, bands at 2 k-points): 2.2 min on 16 vCPUs (AMD EPYC).", "Together these used 66 vCPU-minutes."]}}